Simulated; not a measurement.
{"formula": "Sr12MgGa6", "space_group": "Im-3", "property": "relaxed structure and formation energy", "method": {"name": "r²SCAN", "program": "dft", "known_error": "On alloys and other crystals with few anions or none in our tests, it missed measured formation enthalpies by 0.05 eV per atom and volumes by 1.5% on average. Its competing phases and elements may have used any of our builds. Put on one zero, their energies agreed within 0.13 meV per atom in nine of ten, but about one magnetic run in fifty ended in another state."}, "notes": ["A learned potential took the relaxation's first steps, and DFT finished it. No distortion of lower symmetry was looked for, except any that an order of spins or orbitals brings, so the crystal may be unstable against one.", "The hull is built from a list of measured and predicted phases of these elements, in the same method. Most of those were relaxed by a learned potential and then loosely by DFT, which in a few left the potential's cell as it was.", "The states at the Fermi level are averaged over about 0.1 eV.", "The formation energy is relative to fcc Sr (ferromagnetic in r²SCAN, unlike the real metal; the moments lower that metal by about 8 meV per Sr atom), hcp Mg and α-Ga.", "Our list of phases has no other structure of this formula, so none was compared."], "caution": "Some of these results are doubtful; see the notes after them.", "structure": {"cell": {"a": 11.415}, "sites": [["Sr", "24g", 0, 0.1871, 0.3071], ["Mg", "2a", 0, 0, 0], ["Ga", "12e", 0.1082, 0, 0.5]], "relaxed_in": "r²SCAN", "before_relaxation": {"source": "a calculated one from the Alexandria database", "space_group": "Im-3", "cell": {"a": 11.394}, "sites": [["Sr", "24g", 0, 0.1869, 0.3021], ["Mg", "2a", 0, 0, 0], ["Ga", "12e", 0.1118, 0, 0.5]]}}, "values": {"formation_energy_eV_per_atom": -0.266, "energy_above_hull_meV_per_atom": 69, "cohesive_energy_eV_per_atom": 2.39, "band_gap_eV": 0.0, "states_at_fermi_level_per_eV_per_atom": 0.7, "unenhanced_sommerfeld_coefficient_mJ_per_K2_per_mol_of_atoms": 1.66, "density_g_per_cm3": 3.34, "volume_Å3_per_atom": 39.14, "magnetic_order": "ferrimagnetic", "kind_of_order_is_decided_in_this_method": true, "net_moment_μB_per_formula_unit": 0.46, "dimensions_of_bonding": 3, "is_polar": false, "nearest_neighbours_Å": {"Ga–Ga": 2.47, "Sr–Ga": 3.21, "Sr–Mg": 4.1}, "neighbours": {"Sr": "3 Ga (1 at 3.21 and 2 at 3.31 Å) and 1 Mg at 4.10 Å", "Mg": "12 Sr at 4.10 Å [icosahedron]", "Ga": "1 Ga at 2.47 Å and 6 Sr (2 at 3.21 and 4 at 3.31 Å)"}, "lowest_mixture_of_other_formulas": [{"formula": "Sr8Ga7", "space_group": "P2_13", "share_of_atoms": 0.677, "formation_energy_eV_per_atom": -0.481, "structure_is_from": "the Materials Project"}, {"formula": "Sr", "share_of_atoms": 0.244}, {"formula": "SrMg2", "space_group": "P6_3/mmc", "share_of_atoms": 0.079, "formation_energy_eV_per_atom": -0.111, "structure_is_from": "the Materials Project"}], "energy_above_that_mixture_meV_per_atom": 69}, "notes_on_the_results": {"notes": ["DFT often gives a metal weak moments that the real one lacks, so this one's may not be real."]}, "run_times": {"relaxation_and_ground_state": ["The learned potential PET-MAD, first guess at the structure, which DFT may not use (19 atoms): 15 s on 4 vCPUs (AMD EPYC).", "r²SCAN single point, 2 runs (19 atoms): 22 s (4×4×4 k-mesh, light settings) and 39 s (3×3×3 k-mesh, spin-polarised) on 4 vCPUs (Intel Xeon).", "r²SCAN single point, 4 runs (spin-polarised, light settings): from 27 s (19 atoms, 4×4×4 k-mesh) to 2.8 min (76 atoms, 16 k-points) on 16 vCPUs (Intel Xeon), summing to 5.2 min.", "r²SCAN relaxation, 4 runs (spin-polarised): from 54 s (19 atoms, 4×4×4 k-mesh, 5 steps) to 6.7 min (38 atoms, 60 k-points, 5 steps) on 16 vCPUs (Intel Xeon), summing to 13 min.", "r²SCAN single point with band energies, 3 runs (19 atoms, 5×5×5 k-mesh, spin-polarised): from 32 s (bands at 11 k-points) to 50 s (bands at 23 k-points) on 16 vCPUs (Intel Xeon), summing to 2.0 min.", "Together these used 5.3 vCPU-hours."]}}